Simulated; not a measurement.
{"formula": "Na4Ni(P2O7)F2", "space_group": "Imma", "property": "orbital make-up of the electronic states", "method": {"name": "r²SCAN+U (U = 2.4 eV on Ni), with Löwdin's projections of the states", "program": "our DFT code", "known_error": "In our tests on eleven compounds of Cr to Ni, VASP's U, which acts on other orbitals than our DFT code's, gave the d states 1 to 9 points more of the valence edge, in one made the lowest empty state another band's, and moved the d states' centre up by up to 0.4 eV and the anion's p down by up to 0.6 in the five where those were compared, while another choice of orbitals often changes a share by 10 to 60% of itself."}, "notes": ["Our DFT code projects the states on free atoms' orbitals, made orthogonal by Löwdin's method, and our own script averages over energy, so counts and shares are approximate.", "A shell's centre is the mean energy of the middle 80% of its filled states, over all its element's atoms, and its marks are the means around their 10% and 90% points. Its count includes its share of the bonds, so a formally empty shell has one too.", "What a shell has below the lowest energy that is counted, as in the 2s bands of N, O and F, is left out, so its count can be short.", "Energies are from the valence-band top, and states are counted down to −12 eV. A shell may have gaps between its marks, so its centre is a mean and needn't be a level. Weight in a distant band can pull a mark far out, and the centre too.", "The U lowers the filled states of the shell that it acts on and raises the empty ones, so these figures depend on its size.", "The shares of the highest filled and the lowest empty state are means over any states that are degenerate with them. Those within 0.3 eV can differ, since a flatter band nearby can outweigh that state.", "The rest of the states lies in shells that aren't named, such as most elements' outer s, or in no orbital, as between the atoms. Most metals' empty p shells aren't projected on, so their neighbours' counts and shares take in part of that weight.", "The remaining notes are on the crystal's structure and ground state.", "In our tests on oxides of divalent Mn or Ni, the gap in r²SCAN with a U was mostly too narrow, by up to 1.8 eV.", "r²SCAN+U can choose the wrong magnetic order, or give one to a crystal that really has none."], "structure": {"cell": {"a": 7.035, "b": 14.954, "c": 7.759}, "sites": [["Na", "8g", 0.25, 0.0167, 0.25], ["Na", "8h", 0, 0.1389, 0.9513], ["Ni", "4c", 0.25, 0.25, 0.25], ["P", "8h", 0, 0.1524, 0.5311], ["O", "4e", 0, 0.25, 0.6291], ["O", "8h", 0, 0.0847, 0.6745], ["O", "16j", 0.1803, 0.1495, 0.422], ["F", "4a", 0, 0, 0], ["F", "4e", 0, 0.25, 0.1329]], "relaxed_in": "r²SCAN+U (U = 2.4 eV on Ni)", "starting_structure": "a calculated one from the Materials Project"}, "values": {"filled_shells": {"Ni 3d": {"electrons_per_atom": 8.2, "centre_eV": -1.92, "lower_mark_eV": -4.9, "upper_mark_eV": -0.4}, "P 3p": {"electrons_per_atom": 1.1, "centre_eV": -5.2, "lower_mark_eV": -8.4, "upper_mark_eV": -2.5}, "O 2p": {"electrons_per_atom": 5.1, "centre_eV": -2.93, "lower_mark_eV": -6.4, "upper_mark_eV": -0.8}, "F 2p": {"electrons_per_atom": 5.8, "centre_eV": -2.53, "lower_mark_eV": -4.9, "upper_mark_eV": -1.3}}, "shares_within_0.3_eV_of_the_valence_band_top_percent": {"O 2p": 63, "Ni 3d": 30, "F 2p": 5, "the rest": 2}, "shares_within_0.3_eV_of_the_conduction_band_bottom_percent": {"Ni 3d": 85, "O 2p": 6, "F 2p": 3, "P 3p": 1, "the rest": 5}, "shares_of_the_highest_filled_state_percent": {"O 2p": 75, "Ni 3d": 21, "F 2p": 2, "P 3p": 1, "the rest": 2}, "shares_of_the_lowest_empty_state_percent": {"Ni 3d": 84, "O 2p": 8, "P 3p": 2, "the rest": 5}}, "ground_state": {"method": "r²SCAN+U", "program": "our DFT code", "energy_above_hull_meV_per_atom": 0, "magnetic_order": "antiferromagnetic"}, "run_times": {"this_property": ["Our DFT code, r²SCAN+U single point with density of states (32 atoms, 4×4×4 k-mesh, 9×9×9 k-mesh for the density of states, spin-polarised): 7.4 min on 16 vCPUs (AMD EPYC)."]}}